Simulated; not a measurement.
{"formula": "BiIrS", "space_group": "P2_13", "property": "Seebeck coefficient against doping and temperature", "of": {"carriers": "electrons"}, "method": {"name": "Boltzmann equation at a constant relaxation time, on HSE06's bands with spin–orbit coupling, as our own script fitted them to its levels and r²SCAN's", "program": "The DFT code and BoltzTraP2 26.3.1", "known_error": "In our tests on 16 doped crystals with gaps under 1 eV in r²SCAN, it missed 66 measured coefficients by 20 μV/K in the median, and nine in ten by under 70."}, "notes": ["BoltzTraP2 interpolated the bands from 261 k-points that symmetry leaves distinct, and misses further points near the edges by about 3 meV.", "Each mass is that of one parabolic band with as many electrons and the same conductivity or Seebeck coefficient. Those are of the electrons alone, and count the undoped crystal's own among them.", "While one sign of carrier conducts, the coefficient depends on how the relaxation time changes with energy, and not on its length. The second set of values has scattering in proportion to the density of states, which in doped crystals missed measurements by more, nearly always falling short, and sometimes had the wrong sign.", "Doping only moves the Fermi level in the static crystal's bands, which is crude at 10²¹ per cm³. Phonon drag and polarons are left out, and whether the crystal can be so doped or so heated isn't calculated.", "The remaining notes are on the crystal's structure and ground state.", "Without spin–orbit coupling, the gap in r²SCAN of a compound of Pb, Bi or Po can be far wider than the real one, as it is in PbTe and Bi₂Te₃.", "With spin–orbit coupling a gap in r²SCAN is usually too narrow, so it needn't be nearer the real one than the gap without."], "caution": "Some of these results are doubtful; see the notes after them.", "structure": {"cell": {"a": 6.185}, "sites": [["Bi", "4a", 0.3711, 0.3711, 0.3711], ["Ir", "4a", 0.0217, 0.0217, 0.0217], ["S", "4a", 0.6175, 0.6175, 0.6175]], "relaxed_in": "r²SCAN", "starting_structure": "a calculated one from the Materials Project"}, "values": {"net_doping_per_cm3": [1e+18, 1e+19, 1e+20, 1e+21], "seebeck_coefficient_microvolt_per_K": {"300 K": [-546, -351, -182, -91], "600 K": [-693, -496, -306, -149], "900 K": [-693, -564, -369, -188]}, "seebeck_coefficient_with_scattering_by_density_of_states_microvolt_per_K": {"300 K": [-468, -271, -91, -12], "600 K": [-576, -379, -188, -58], "900 K": [-548, -455, -262, -105]}, "conductivity_over_relaxation_time_1e18_per_ohm_m_s": {"300 K": [0.041, 0.41, 4.0, 27], "600 K": [0.032, 0.32, 3.1, 25], "900 K": [0.028, 0.26, 2.6, 23]}, "undoped_seebeck_coefficient_microvolt_per_K": {"600 K": 364, "900 K": 247}, "undoped_seebeck_coefficient_with_scattering_by_density_of_states_microvolt_per_K": {"600 K": 506, "900 K": 415}, "undoped_conductivity_over_relaxation_time_1e18_per_ohm_m_s": {"600 K": 0.00012, "900 K": 0.011}, "undoped_carriers_of_each_sign_per_cm3": {"600 K": 1300000000000000.0, "900 K": 1.4e+17}, "fermi_level_above_the_conduction_band_bottom_eV": {"300 K": [-0.1, -0.04, 0.04, 0.15], "600 K": [-0.27, -0.15, -0.03, 0.13], "900 K": [-0.48, -0.3, -0.12, 0.09]}, "conductivity_mass_in_electron_masses": {"300 K": [0.69, 0.69, 0.71, 1.0], "600 K": [0.89, 0.89, 0.92, 1.1], "900 K": [1.1, 1.1, 1.1, 1.2]}, "seebeck_mass_in_electron_masses": {"300 K": [1.5, 1.5, 1.8, 3.2], "600 K": [2.3, 2.4, 2.5, 3.0], "900 K": [2.7, 2.7, 2.7, 2.9]}, "highest_power_factor_over_relaxation_time_1e10_W_per_m_K2_s": {"300 K": 22, "600 K": 56, "900 K": 81}, "doping_at_that_power_factor_per_cm3": {"300 K": 1e+21, "600 K": 1e+21, "900 K": 1e+21}, "seebeck_coefficient_at_that_power_factor_microvolt_per_K": {"300 K": -91, "600 K": -149, "900 K": -188}, "with_a_coefficient_of_at_least_100_microvolt_per_K": {"highest_power_factor_over_relaxation_time_1e10_W_per_m_K2_s": {"300 K": 22}, "doping_at_that_power_factor_per_cm3": {"300 K": 7e+20}, "seebeck_coefficient_at_that_power_factor_microvolt_per_K": {"300 K": -101}}, "gap_of_these_bands_eV": 1.2}, "ground_state": {"method": "r²SCAN", "program": "dft", "energy_above_hull_meV_per_atom": 0, "magnetic_order": "none"}, "notes_on_the_results": {"notes": ["The bands are r²SCAN's, corrected by a fit to HSE06's own levels at 34 k-points. Near the edges the fit misses a point that is left out of it by about 6 meV, on average.", "The bands have a gap of 1.20 eV, against a gap of 0.79 eV in r²SCAN with spin–orbit coupling.", "Within 0.3 eV of their bottom, the conduction bands have minima at a point near k = (0.47, 0.47, 0.47) (one valley), at a point near k = (0.22, 0.12, 0) (one valley, with one spin, 0.12 eV higher), at a point near k = (0.12, 0.12, 0) (one valley, with one spin, 0.15 eV higher) and at R (one valley, 0.20 eV higher). Here k is in the reciprocal axes of the conventional cell. Valleys with a barrier of under 15 meV between them count as one. Where the coupling parts the spins, a valley that is named for a point may lie beside it.", "The undoped crystal's own electrons and holes change the coefficient by 10 μV/K or more up to 10¹⁸ per cm³ at 900 K, and the second set's often at heavier doping and lower temperature too. Those values hang on the gap, and on giving electrons and holes the same relaxation time.", "The undoped values hang on the gap, and the coefficient above all on the assumption that electrons and holes have the same relaxation time. At 600 K they hold only for a perfect crystal, since a real one's defects can outnumber so few carriers. At 600 K the coefficient can be tens of μV/K off, since the sums count no state over 18 kT from the Fermi level. At 300 K the gap is too wide for the sums to give them.", "The highest power factor is sought among the dopings of 10¹⁷ to 10²¹ per cm³ that give the coefficient the carriers' own sign, and leave the Fermi level within 0.5 eV of the gap. At 300, 600 and 900 K it is still rising at one of those limits. At 300 K its coefficient is under 100 μV/K in size, so the carriers' own conduction of heat would leave a poor thermoelectric."]}, "run_times": {"this_property": ["r²SCAN+SOC single point with band energies, 7 runs (12 atoms, 54 k-points): from 14 s (bands at 7 k-points) to 46 s (bands at 68 k-points) on 16 vCPUs (AMD EPYC), summing to 3.8 min.", "r²SCAN+SOC single point with band energies, 2 runs (12 atoms, 54 k-points): 27 s (bands at 2 k-points) and 30 s (bands at 4 k-points) on 4 vCPUs (AMD EPYC).", "Gaussian-process model of a hybrid's correction to the bands, 3 runs: 2 to 3 s each on 4 vCPUs (AMD EPYC), summing to 8 s.", "HSE06+SOC single point with band energies, 3 runs (12 atoms, 3×3×3 k-mesh, light settings): from 2.0 min (bands at 9 k-points) to 2.5 min (bands at 12 k-points) on 32 vCPUs (AMD EPYC), summing to 6.6 min.", "BoltzTraP2, band interpolation and Boltzmann transport (12 atoms, 18 bands, 261 irreducible k-points): 14 s on 4 vCPUs (AMD EPYC).", "BoltzTraP2, band interpolation and search for valleys (12 atoms, 18 bands, 261 irreducible k-points): 11 s on 4 vCPUs (AMD EPYC).", "Together these used 4.6 vCPU-hours."]}}